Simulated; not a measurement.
{"formula": "CaNiFeO(PO4)2", "space_group": "Pnma", "property": "orbital make-up of the electronic states", "method": {"name": "r²SCAN+U (U = 2.4 eV on Ni and 2.5 eV on Fe), with Löwdin's projections of the states", "program": "our DFT code", "known_error": "In our tests on eleven compounds of Cr to Ni, VASP's U, which acts on other orbitals than our DFT code's, gave the d states 1 to 9 points more of the valence edge, in one made the lowest empty state another band's, and moved the d states' centre up by up to 0.4 eV and the anion's p down by up to 0.6 in the five where those were compared, while another choice of orbitals often changes a share by 10 to 60% of itself."}, "notes": ["Our DFT code projects the states on free atoms' orbitals, made orthogonal by Löwdin's method, and our own script averages over energy, so counts and shares are approximate.", "A shell's centre is the mean energy of the middle 80% of its filled states, over all its element's atoms, and its marks are the means around their 10% and 90% points. Its count includes its share of the bonds, so a formally empty shell has one too.", "What a shell has below the lowest energy that is counted, as in the 2s bands of N, O and F, is left out, so its count can be short.", "Energies are from the valence-band top, and states are counted down to −12 eV. A shell may have gaps between its marks, so its centre is a mean and needn't be a level. Weight in a distant band can pull a mark far out, and the centre too.", "The U lowers the filled states of the shell that it acts on and raises the empty ones, so these figures depend on its size.", "The shares of the highest filled and the lowest empty state are means over any states that are degenerate with them. Those within 0.3 eV can differ, since a flatter band nearby can outweigh that state.", "The rest of the states lies in shells that aren't named, such as most elements' outer s, or in no orbital, as between the atoms. Most metals' empty p shells aren't projected on, so their neighbours' counts and shares take in part of that weight.", "The empty d shell of Ca is projected on for the shares, and not for the counts.", "The d shell of Ca is wide enough to take in part of the neighbours' states, so its weight in the filled states can be too high.", "The remaining notes are on the crystal's structure and ground state.", "In our tests on oxides, the gap in r²SCAN with a U missed measured ones by 0.5 eV on average, and was about as often too wide as too narrow.", "r²SCAN+U can choose the wrong magnetic order, or give one to a crystal that really has none."], "caution": "The crystal's structure or ground state is in some doubt; see the notes after the results.", "values": {"filled_shells": {"Ni 3d": {"electrons_per_atom": 8.1, "centre_eV": -2.32, "lower_mark_eV": -5.0, "upper_mark_eV": -0.6}, "Fe 3d": {"electrons_per_atom": 5.6, "centre_eV": -5.5, "lower_mark_eV": -7.2, "upper_mark_eV": -1.7}, "P 3p": {"electrons_per_atom": 1.0, "centre_eV": -5.19, "lower_mark_eV": -6.6, "upper_mark_eV": -2.5}, "O 2p": {"electrons_per_atom": 5.1, "centre_eV": -2.97, "lower_mark_eV": -6.5, "upper_mark_eV": -0.6}}, "shares_within_0.3_eV_of_the_valence_band_top_percent": {"O 2p": 77, "Ni 3d": 16, "Fe 3d": 4, "Ca 3d": 1, "the rest": 2}, "shares_within_0.3_eV_of_the_conduction_band_bottom_percent": {"O 2p": 67, "Fe 3d": 24, "Ni 3d": 2, "Ca 3d": 1, "the rest": 5}, "shares_of_the_highest_filled_state_percent": {"O 2p": 79, "Ni 3d": 13, "Fe 3d": 5, "the rest": 2}, "shares_of_the_lowest_empty_state_percent": {"O 2p": 67, "Fe 3d": 25, "Ca 3d": 1, "the rest": 7}, "other_spins_edge_below_the_valence_band_top_eV": 0.02, "other_spins_edge_above_the_conduction_band_bottom_eV": 1.75, "top_and_bottom_have_opposite_spins": false}, "structure": {"cell": {"a": 13.875, "b": 6.52, "c": 7.273}, "sites": [["Ca", "4c", 0.2141, 0.25, 0.1205], ["Ni", "4a", 0, 0, 0], ["Fe", "4c", 0.1172, 0.25, 0.6572], ["P", "4c", 0.3055, 0.25, 0.6078], ["P", "4c", 0.4356, 0.25, 0.1438], ["O", "4c", 0.0026, 0.25, 0.5211], ["O", "4c", 0.0575, 0.25, 0.8687], ["O", "4c", 0.2221, 0.25, 0.4622], ["O", "4c", 0.2445, 0.25, 0.7878], ["O", "4c", 0.496, 0.25, 0.3218], ["O", "8d", 0.1343, 0.5563, 0.0953], ["O", "8d", 0.1331, 0.5643, 0.6409]], "relaxed_in": "r²SCAN+U (U = 2.4 eV on Ni and 2.5 eV on Fe)", "starting_structure": "a calculated one from the Materials Project"}, "ground_state": {"method": "r²SCAN+U", "program": "our DFT code", "energy_above_hull_meV_per_atom": 45, "magnetic_order": "ferrimagnetic", "kind_of_order_is_decided_in_this_method": false}, "notes_on_the_results": {"notes": ["The remaining notes are on the crystal's structure and ground state.", "The magnetic order is undecided, since the runs disagree on how the lowest states rank.", "In its magnetic order, a distortion shifts atoms by up to 0.03 Å, which is averaged out in the structure that is given.", "The electrons with a U may settle in several states, and this is the lowest that a search found in this cell."]}, "run_times": {"this_property": ["Our DFT code, r²SCAN+U single point with density of states, 2 runs (56 atoms, 60 k-points, 288-point k-mesh for the density of states, spin-polarised): 9.2 to 13 min each on 16 vCPUs (Intel Xeon).", "Of these, the runs added for the analysis of the shells (methods run: r²SCAN+U) used 2.5 vCPU-hours.", "Of these, the runs added for the analysis of the band edges (methods run: r²SCAN+U) used 3.3 vCPU-hours.", "A calculation may also rest on runs that weren't added for it."]}}